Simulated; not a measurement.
{"formula": "CdInAsS", "space_group": "R3m", "property": "point defect", "of": {"defect": "S on As's site"}, "method": {"name": "HSE06 supercell at one k-point, with the atoms held where r²SCAN+rVV10 left them after a search in PBEsol, and corrected for its size", "program": "VASP 6.6.1, with our DFT code for the band gap and the permittivities, and pydefect 0.10.1 for the correction"}, "notes": ["Charges from +1 to −1 were calculated, in a supercell of 48 atoms whose images lie 11.2 Å apart. There, at one mean-value k-point, away from Γ, VASP relaxed eleven defect structures with PBEsol, and then, with r²SCAN+rVV10, the best at each charge that the defect held. A relaxation stops, often at its first step in the second functional, once it is predicted to gain under 4 meV more in the first or 8 meV in the second, and that gain is counted. One that runs out of steps may have up to 50 meV left. The size correction (after Kumagai and Oba) uses a static permittivity of 11.4 to 12.4 by axis.", "Only the nearest neighbours are listed, so longer bonds may be left out.", "A shallow level's depth isn't the hybrid's own, since the model takes its mass and permittivity from the study in r²SCAN."], "caution": "Some of these results are doubtful; see the notes after them.", "structure": {"cell": {"a": 4.232, "c": 20.628}, "sites": [["Cd", "3a", 0, 0, 0], ["In", "3a", 0, 0, 0.4981], ["As", "3a", 0, 0, 0.8733], ["S", "3a", 0, 0, 0.3753]], "relaxed_in": "r²SCAN+rVV10", "starting_structure": "a calculated one, made by putting other elements into a structure from the Materials Project or the Crystallography Open Database and relaxing it with the learned potential PET-OMat"}, "values": {"host_band_gap_eV": 0.91, "stable_charges": [1, 0], "transition_levels": [{"charges": "+1/0", "above_valence_band_eV": 0.91, "below_conduction_band_eV": 0.0, "kind": "shallow donor"}]}, "ground_state": {"method": "r²SCAN+rVV10", "program": "our DFT code", "energy_above_hull_meV_per_atom": 20, "magnetic_order": "none"}, "notes_on_the_results": {"notes": ["VASP then ran HSE06 on two of the defect's structures and on the perfect cell, with the atoms held. Those are the states that were stable in r²SCAN or might become so, and the hybrid hasn't tested any other charge. The valence-band top is the perfect cell's highest level, moved by r²SCAN's step from its k-point to the true top, and the gap of 0.9 eV is HSE06's by our DFT code.", "As the Fermi level rises through the gap, the defect's charge goes from +1 to 0. (+1/0) is shallow: no deeper state of its electron was found, and a hydrogen-like model with a calculated band mass of 0.089 free-electron masses binds it by under 0.01 eV. No negative state was found to be stable in the gap.", "Counting from the valence-band top, the study from r²SCAN+rVV10's energies, in the same gap, has (+1/0) shallow, under 0.01 eV from the conduction-band bottom by a hydrogen-like model.", "At a charge of +1, it has 3 In at 2.61 Å and 1 Cd at 2.65 Å, where As had 3 In at 2.59 Å and 1 Cd at 2.61 Å.", "In HSE06 some of the charge is in a band at a charge of 0, so that state is left out.", "At a charge of −1 the extra electrons spread widely from each of the search's usual starting structures that settled in PBEsol, whose conduction band lies too low. So four distorted starting structures were relaxed again at a k-point where that band lies 0.61 eV higher. The lowest structure that kept those electrons localised was relaxed in r²SCAN+rVV10 at the usual k-point, and kept them there too.", "These further numbers aren't settled. A state at a charge of 0 isn't counted, since some of the charge is in a band. If it is counted, then by HSE06's own states, at +1 and 0, (+1/0) lies 0.75 eV inside the conduction band. The energy of so spread an electron depends on the cell. At its one k-point, the perfect crystal's lowest empty level lies 1.08 eV above the conduction-band bottom, and the electron gains up to 0.10 eV by exchange with itself.", "The remaining notes are on the crystal's structure and ground state.", "At its size, the gap in r²SCAN+rVV10 is typically 20 to 40% too narrow, by our tests, and can be under half the real one."], "on_the_method": {"known_error": "This sort of defect wasn't checked systematically, but donors' levels deeper than 0.1 eV were 0.3 eV from measured ones on average, and anion vacancies' 0.5 eV."}}, "run_times": {"this_property": ["Our DFT code, r²SCAN single point, 2 runs (4 atoms): 3 s (108 k-points) and 4 s (392 k-points) on 4 vCPUs.", "Our DFT code, r²SCAN single point with band energies, 4 runs (4 atoms, 242 k-points): from 5 s (bands at 19 k-points) to 9 s (bands at 150 k-points) on 4 vCPUs (Intel Xeon), summing to 28 s.", "Our DFT code, HSE06 single point with band energies (4 atoms, 196 k-points, bands at 1 k-point): 35 s on 16 vCPUs (AMD EPYC).", "Our DFT code, r²SCAN single point with band energies (4 atoms, 196 k-points, bands at 4 k-points): 7 s on 4 vCPUs (AMD EPYC).", "Our DFT code, r²SCAN DFPT Γ-point phonons, permittivity and Born charges with their ground state (4 atoms, 392 k-points, further k-points of its own for the field's response): 40 s on 16 vCPUs (AMD EPYC).", "pydefect, finite-size charge corrections, 12 runs: 2 s each on 4 vCPUs (AMD EPYC), summing to 24 s.", "Its runs, timed or not, include those on the perfect crystal, and the semilocal search for the defect's structures."]}}